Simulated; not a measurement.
{"material": "amorphous Si₀.₉Ba₀.₁O₁.₆₃N₀.₁₈ on GaN", "family": "amorphous insulators on GaN and silicon carbide", "design": {"channel": "GaN", "host": "Si", "guest": "Ba", "share": 0.1, "nitrogen": 0.1}, "what": "one periodic stack of amorphous Si₀.₉Ba₀.₁O₁.₆₃N₀.₁₈ and GaN(0001), with two interfaces", "formula": "Ba4Ga120H18N128O77Si38", "method": "Quenched from the melt with the learned potential PET-MAD, and partly relaxed in r²SCAN with the channel's inner planes held. The barriers use this stack's line-up, HSE06 edges for the channel, and dielectric-dependent PBE0 edges for the vibrating glass. The channel is two mirrored halves, whose backs are capped with hydrogen and face each other across a gap.", "check_against_measurements": {"summary": "Barriers for holes were compared with 18 photoemission values from three groups, mostly of simple oxides on GaN. A change of insulator within one group's values was 0.63 eV off, against 1.03 eV for predicting no change, but among the metal oxides alone it was hardly better than predicting no change. Barriers for electrons failed the same check (1.6 eV off, no better than no change), and oxynitrides, the interface's own dipole and the other properties are unchecked.", "properties": {"barrier for holes": {"bar": "missed, with an error in a change of 0.63 eV, where 0.5 was allowed and predicting no change gives 1.03", "least_change_taken_as_resolved": "0.65 eV"}}, "failed": {"barrier for electrons": "an error in a change of 1.63 eV, against a bar of 0.50 and 1.60 for predicting no change"}}, "known_limit": "Against 12 measured cases on GaN and SiC, ten of this method's conduction edges were within about 0.8 eV, as often high as low. MgO's was about 3 eV too low, and that of an oxide of Al and Ti 1.5 eV too high. So a change in the barrier for electrons between insulators was no better than predicting none.", "caveats": ["By our own rule, a cell is partly crystallised if its cations' strongest Bragg peak is over half a perfect crystal's. Glassy ones have 0.15 to 0.4 of it, and some lie between.", "The hybrid's gaps of these glasses can miss those of real films by about 2 eV either way. Silica's is 9.9 eV against a measured 8.9 (Afanas'ev and Stesmans, 2000), and MgO's barriers on GaN are 2.3 eV for holes and 0.1 for electrons, against a measured 1.2 and 2.8 (Supardan and colleagues, 2019)."], "against_photoemission": "This very pair wasn't compared. In the check's SiO₂ on GaN, the barrier for holes is within 0.1 eV of the median of 2 series of measurements (whose values span 1.2 eV). Nitrogen moves the valence edge, and this design may miss by another amount.", "quench_ps": 13.8, "partly_crystallised": false, "strongest_bragg_peak_of_the_cations": 0.229, "barriers_ev": {"electrons": 4.042, "holes": 0.1}, "r2scan_gap_at_one_k_point_ev": 0.802, "largest_force_left_ev_angstrom": 0.021, "structure_from_learned_potential": {"lattice_angstrom": [[9.567, 5.524, 0.0], [-9.567, 5.524, 0.0], [0.0, 0.0, 48.459]], "sites_fractional": [["Ga", 0.0028, 0.5012, 0.5808], ["Ga", 0.166, 0.831, 0.5775], ["Ga", 0.0051, 0.0032, 0.5748], ["Ga", 0.1678, 0.3403, 0.5805], ["Ga", 0.3332, 0.6682, 0.5768], ["Ga", 0.3266, 0.1535, 0.585], ["Ga", 0.4989, 0.4892, 0.5785], ["Ga", 0.6741, 0.8395, 0.5776], ["Ga", 0.5027, 0.0028, 0.5796], ["Ga", 0.6663, 0.3242, 0.5797], ["Ga", 0.8395, 0.6691, 0.5733], ["Ga", 0.8386, 0.1731, 0.5777], ["N", 0.1657, 0.6651, 0.5647], ["N", 0.3327, 0.9978, 0.5657], ["N", 0.1736, 0.174, 0.5675], ["N", 0.3401, 0.5036, 0.5655], ["N", 0.5048, 0.8336, 0.5668], ["N", 0.4961, 0.3183, 0.5665], ["N", 0.6685, 0.6673, 0.5677], ["N", 0.8356, 0.0005, 0.5644], ["N", 0.6689, 0.1613, 0.5642], ["N", 0.8338, 0.4986, 0.5672], ["N", 0.0001, 0.8351, 0.5629], ["N", 0.0038, 0.3396, 0.5649], ["Ga", 0.1657, 0.6661, 0.525], ["Ga", 0.3337, 0.0011, 0.5259], ["Ga", 0.1706, 0.17, 0.5262], ["Ga", 0.3337, 0.5, 0.5254], ["Ga", 0.5002, 0.8342, 0.5254], ["Ga", 0.4986, 0.3289, 0.5262], ["Ga", 0.6654, 0.6664, 0.525], ["Ga", 0.8334, 0.0007, 0.5244], ["Ga", 0.6667, 0.1655, 0.5249], ["Ga", 0.8336, 0.4976, 0.5254], ["Ga", 0.0012, 0.8342, 0.5234], ["Ga", 0.0012, 0.3346, 0.5254], ["N", 0.0, 0.5, 0.5122], ["N", 0.1667, 0.8333, 0.5122], ["N", 0.0, 0.0, 0.5122], ["N", 0.1667, 0.3333, 0.5122], ["N", 0.3333, 0.6667, 0.5122], ["N", 0.3333, 0.1667, 0.5122], ["N", 0.5, 0.5, 0.5122], ["N", 0.6667, 0.8333, 0.5122], ["N", 0.5, 0.0, 0.5122], ["N", 0.6667, 0.3333, 0.5122], ["N", 0.8333, 0.6667, 0.5122], ["N", 0.8333, 0.1667, 0.5122], ["Ga", 0.0, 0.5, 0.4718], ["Ga", 0.1667, 0.8333, 0.4718], ["Ga", 0.0, 0.0, 0.4718], ["Ga", 0.1667, 0.3333, 0.4718], ["Ga", 0.3333, 0.6667, 0.4718], ["Ga", 0.3333, 0.1667, 0.4718], ["Ga", 0.5, 0.5, 0.4718], ["Ga", 0.6667, 0.8333, 0.4718], ["Ga", 0.5, 0.0, 0.4718], ["Ga", 0.6667, 0.3333, 0.4718], ["Ga", 0.8333, 0.6667, 0.4718], ["Ga", 0.8333, 0.1667, 0.4718], ["N", 0.1667, 0.6667, 0.4586], ["N", 0.3333, 1.0, 0.4586], ["N", 0.1667, 0.1667, 0.4586], ["N", 0.3333, 0.5, 0.4586], ["N", 0.5, 0.8333, 0.4586], ["N", 0.5, 0.3333, 0.4586], ["N", 0.6667, 0.6667, 0.4586], ["N", 0.8333, 1.0, 0.4586], ["N", 0.6667, 0.1667, 0.4586], ["N", 0.8333, 0.5, 0.4586], ["N", 0.0, 0.8333, 0.4586], ["N", 1.0, 0.3333, 0.4586], ["Ga", 0.1667, 0.6667, 0.4182], ["Ga", 0.3333, 1.0, 0.4182], ["Ga", 0.1667, 0.1667, 0.4182], ["Ga", 0.3333, 0.5, 0.4182], ["Ga", 0.5, 0.8333, 0.4182], ["Ga", 0.5, 0.3333, 0.4182], ["Ga", 0.6667, 0.6667, 0.4182], ["Ga", 0.8333, 1.0, 0.4182], ["Ga", 0.6667, 0.1667, 0.4182], ["Ga", 0.8333, 0.5, 0.4182], ["Ga", 0.0, 0.8333, 0.4182], ["Ga", 1.0, 0.3333, 0.4182], ["N", 0.0, 0.5, 0.405], ["N", 0.1667, 0.8333, 0.405], ["N", 0.0, 0.0, 0.405], ["N", 0.1667, 0.3333, 0.405], ["N", 0.3333, 0.6667, 0.405], ["N", 0.3333, 0.1667, 0.405], ["N", 0.5, 0.5, 0.405], ["N", 0.6667, 0.8333, 0.405], ["N", 0.5, 0.0, 0.405], ["N", 0.6667, 0.3333, 0.405], ["N", 0.8333, 0.6667, 0.405], ["N", 0.8333, 0.1667, 0.405], ["Ga", 0.0, 0.5, 0.3646], ["Ga", 0.1667, 0.8333, 0.3646], ["Ga", 0.0, 0.0, 0.3646], ["Ga", 0.1667, 0.3333, 0.3646], ["Ga", 0.3333, 0.6667, 0.3646], ["Ga", 0.3333, 0.1667, 0.3646], ["Ga", 0.5, 0.5, 0.3646], ["Ga", 0.6667, 0.8333, 0.3646], ["Ga", 0.5, 0.0, 0.3646], ["Ga", 0.6667, 0.3333, 0.3646], ["Ga", 0.8333, 0.6667, 0.3646], ["Ga", 0.8333, 0.1667, 0.3646], ["N", 0.1667, 0.6667, 0.3514], ["N", 0.3333, 1.0, 0.3514], ["N", 0.1667, 0.1667, 0.3514], ["N", 0.3333, 0.5, 0.3514], ["N", 0.5, 0.8333, 0.3514], ["N", 0.5, 0.3333, 0.3514], ["N", 0.6667, 0.6667, 0.3514], ["N", 0.8333, 1.0, 0.3514], ["N", 0.6667, 0.1667, 0.3514], ["N", 0.8333, 0.5, 0.3514], ["N", 0.0, 0.8333, 0.3514], ["N", 1.0, 0.3333, 0.3514], ["H", 0.3333, 1.0, 0.3304], ["H", 0.1667, 0.1667, 0.3304], ["H", 0.3333, 0.5, 0.3304], ["H", 0.5, 0.8333, 0.3304], ["H", 0.6667, 0.6667, 0.3304], ["H", 0.6667, 0.1667, 0.3304], ["H", 0.8333, 0.5, 0.3304], ["H", 0.0, 0.8333, 0.3304], ["H", 1.0, 0.3333, 0.3304], ["Ga", 0.0086, 0.492, 0.9998], ["Ga", 0.1567, 0.8229, 0.995], ["Ga", 0.9993, 0.9994, 0.9998], ["Ga", 0.1624, 0.3394, 0.0027], ["Ga", 0.3389, 0.6677, 0.004], ["Ga", 0.3295, 0.1748, 0.9972], ["Ga", 0.5037, 0.4999, 0.9997], ["Ga", 0.665, 0.8363, 0.0001], ["Ga", 0.4917, 0.9956, 0.0007], ["Ga", 0.66, 0.3278, 0.0009], ["Ga", 0.8358, 0.6653, 0.0052], ["Ga", 0.8267, 0.1658, 0.9993], ["N", 0.1666, 0.6661, 0.0121], ["N", 0.3203, 0.999, 0.0101], ["N", 0.1623, 0.1697, 0.0126], ["N", 0.3378, 0.4988, 0.0145], ["N", 0.5001, 0.8341, 0.0158], ["N", 0.4983, 0.3323, 0.0137], ["N", 0.6694, 0.6684, 0.0127], ["N", 0.8338, 0.0022, 0.0122], ["N", 0.6599, 0.1613, 0.0137], ["N", 0.8374, 0.4969, 0.0117], ["N", 0.0007, 0.8327, 0.0135], ["N", 0.9896, 0.3251, 0.0157], ["Ga", 0.1662, 0.6676, 0.0533], ["Ga", 0.3307, 0.0, 0.0519], ["Ga", 0.1667, 0.1669, 0.0532], ["Ga", 0.3344, 0.4995, 0.0543], ["Ga", 0.5007, 0.8343, 0.0548], ["Ga", 0.499, 0.3325, 0.0535], ["Ga", 0.6657, 0.6671, 0.0539], ["Ga", 0.8338, 0.0011, 0.053], ["Ga", 0.666, 0.1653, 0.0536], ["Ga", 0.8339, 0.4982, 0.0537], ["Ga", 0.002, 0.8347, 0.0539], ["Ga", 0.9982, 0.3319, 0.0548], ["N", 0.0, 0.5, 0.0668], ["N", 0.1667, 0.8333, 0.0668], ["N", 0.0, 0.0, 0.0668], ["N", 0.1667, 0.3333, 0.0668], ["N", 0.3333, 0.6667, 0.0668], ["N", 0.3333, 0.1667, 0.0668], ["N", 0.5, 0.5, 0.0668], ["N", 0.6667, 0.8333, 0.0668], ["N", 0.5, 0.0, 0.0668], ["N", 0.6667, 0.3333, 0.0668], ["N", 0.8333, 0.6667, 0.0668], ["N", 0.8333, 0.1667, 0.0668], ["Ga", 0.0, 0.5, 0.1072], ["Ga", 0.1667, 0.8333, 0.1072], ["Ga", 0.0, 0.0, 0.1072], ["Ga", 0.1667, 0.3333, 0.1072], ["Ga", 0.3333, 0.6667, 0.1072], ["Ga", 0.3333, 0.1667, 0.1072], ["Ga", 0.5, 0.5, 0.1072], ["Ga", 0.6667, 0.8333, 0.1072], ["Ga", 0.5, 0.0, 0.1072], ["Ga", 0.6667, 0.3333, 0.1072], ["Ga", 0.8333, 0.6667, 0.1072], ["Ga", 0.8333, 0.1667, 0.1072], ["N", 0.1667, 0.6667, 0.1204], ["N", 0.3333, 1.0, 0.1204], ["N", 0.1667, 0.1667, 0.1204], ["N", 0.3333, 0.5, 0.1204], ["N", 0.5, 0.8333, 0.1204], ["N", 0.5, 0.3333, 0.1204], ["N", 0.6667, 0.6667, 0.1204], ["N", 0.8333, 1.0, 0.1204], ["N", 0.6667, 0.1667, 0.1204], ["N", 0.8333, 0.5, 0.1204], ["N", 0.0, 0.8333, 0.1204], ["N", 1.0, 0.3333, 0.1204], ["Ga", 0.1667, 0.6667, 0.1608], ["Ga", 0.3333, 1.0, 0.1608], ["Ga", 0.1667, 0.1667, 0.1608], ["Ga", 0.3333, 0.5, 0.1608], ["Ga", 0.5, 0.8333, 0.1608], ["Ga", 0.5, 0.3333, 0.1608], ["Ga", 0.6667, 0.6667, 0.1608], ["Ga", 0.8333, 1.0, 0.1608], ["Ga", 0.6667, 0.1667, 0.1608], ["Ga", 0.8333, 0.5, 0.1608], ["Ga", 0.0, 0.8333, 0.1608], ["Ga", 1.0, 0.3333, 0.1608], ["N", 0.0, 0.5, 0.174], ["N", 0.1667, 0.8333, 0.174], ["N", 0.0, 0.0, 0.174], ["N", 0.1667, 0.3333, 0.174], ["N", 0.3333, 0.6667, 0.174], ["N", 0.3333, 0.1667, 0.174], ["N", 0.5, 0.5, 0.174], ["N", 0.6667, 0.8333, 0.174], ["N", 0.5, 0.0, 0.174], ["N", 0.6667, 0.3333, 0.174], ["N", 0.8333, 0.6667, 0.174], ["N", 0.8333, 0.1667, 0.174], ["Ga", 0.0, 0.5, 0.2144], ["Ga", 0.1667, 0.8333, 0.2144], ["Ga", 0.0, 0.0, 0.2144], ["Ga", 0.1667, 0.3333, 0.2144], ["Ga", 0.3333, 0.6667, 0.2144], ["Ga", 0.3333, 0.1667, 0.2144], ["Ga", 0.5, 0.5, 0.2144], ["Ga", 0.6667, 0.8333, 0.2144], ["Ga", 0.5, 0.0, 0.2144], ["Ga", 0.6667, 0.3333, 0.2144], ["Ga", 0.8333, 0.6667, 0.2144], ["Ga", 0.8333, 0.1667, 0.2144], ["N", 0.1667, 0.6667, 0.2276], ["N", 0.3333, 1.0, 0.2276], ["N", 0.1667, 0.1667, 0.2276], ["N", 0.3333, 0.5, 0.2276], ["N", 0.5, 0.8333, 0.2276], ["N", 0.5, 0.3333, 0.2276], ["N", 0.6667, 0.6667, 0.2276], ["N", 0.8333, 1.0, 0.2276], ["N", 0.6667, 0.1667, 0.2276], ["N", 0.8333, 0.5, 0.2276], ["N", 0.0, 0.8333, 0.2276], ["N", 1.0, 0.3333, 0.2276], ["H", 0.3333, 1.0, 0.2486], ["H", 0.1667, 0.1667, 0.2486], ["H", 0.3333, 0.5, 0.2486], ["H", 0.5, 0.8333, 0.2486], ["H", 0.6667, 0.6667, 0.2486], ["H", 0.6667, 0.1667, 0.2486], ["H", 0.8333, 0.5, 0.2486], ["H", 0.0, 0.8333, 0.2486], ["H", 1.0, 0.3333, 0.2486], ["O", 0.337, 0.9025, 0.6576], ["O", 0.8113, 0.793, 0.7887], ["O", 0.0199, 0.5779, 0.7502], ["O", 0.933, 0.0728, 0.6593], ["O", 0.921, 0.1309, 0.8049], ["Si", 0.702, 0.3076, 0.6449], ["O", 0.1616, 0.5475, 0.7146], ["O", 0.221, 0.5522, 0.6613], ["O", 0.0428, 0.7633, 0.7114], ["O", 0.8668, 0.5844, 0.7982], ["O", 0.7299, 0.3014, 0.8648], ["Ba", 0.9622, 0.1909, 0.9057], ["N", 0.2823, 0.0792, 0.6238], ["O", 0.0187, 0.6518, 0.9021], ["Si", 0.7726, 0.6398, 0.7797], ["O", 0.0483, 0.3389, 0.7526], ["Si", 0.1881, 0.4653, 0.6901], ["Si", 0.2362, 0.53, 0.8103], ["Si", 0.6542, 0.1973, 0.8905], ["O", 0.1356, 0.4421, 0.9733], ["Si", 0.6011, 0.5028, 0.641], ["O", 0.0466, 0.3205, 0.6833], ["O", 0.2531, 0.149, 0.8829], ["O", 0.5186, 0.5019, 0.9622], ["O", 0.8844, 0.7869, 0.9242], ["O", 0.3034, 0.4316, 0.7019], ["O", 0.499, 0.4281, 0.6667], ["O", 0.0301, 0.5036, 0.6182], ["Si", 0.9906, 0.7072, 0.7431], ["Si", 0.4312, 0.4507, 0.7819], ["O", 0.5292, 0.8086, 0.8653], ["O", 0.0055, 0.9909, 0.6141], ["Si", 0.8554, 0.9985, 0.688], ["Si", 0.246, 0.5334, 0.949], ["O", 0.9882, 0.9813, 0.8865], ["O", 0.1571, 0.961, 0.9211], ["Si", 0.139, 0.9888, 0.8891], ["O", 0.5996, 0.5392, 0.7822], ["O", 0.2105, 0.4122, 0.6157], ["Ba", 0.2912, 0.7869, 0.762], ["O", 0.4598, 0.9462, 0.9649], ["O", 0.7429, 0.8988, 0.9012], ["O", 0.6447, 0.1182, 0.824], ["Si", 0.0282, 0.8718, 0.9425], ["Si", 0.4006, 0.3769, 0.9439], ["O", 0.4519, 0.3553, 0.9139], ["O", 0.4061, 0.1195, 0.8266], ["O", 0.1353, 0.8718, 0.8689], ["O", 0.4681, 0.3393, 0.8586], ["Si", 0.3772, 0.7554, 0.8509], ["Si", 0.8401, 0.8288, 0.8949], ["Si", 0.9013, 0.0438, 0.6275], ["Si", 0.4769, 0.03, 0.8139], ["Si", 0.7246, 0.2828, 0.8318], ["O", 0.7586, 0.2782, 0.9162], ["Si", 0.41, 0.0587, 0.6403], ["O", 0.6639, 0.6694, 0.6404], ["O", 0.1672, 0.5869, 0.9292], ["O", 0.8075, 0.2825, 0.664], ["Ba", 0.0241, 0.0969, 0.7611], ["O", 0.3479, 0.5373, 0.7862], ["N", 0.1376, 0.5997, 0.8024], ["Ba", 0.7673, 0.8866, 0.8314], ["O", 0.402, 0.8805, 0.8301], ["O", 0.8015, 0.6781, 0.6912], ["O", 0.9193, 0.4827, 0.9494], ["Si", 0.1138, 0.9345, 0.6316], ["O", 0.5579, 0.5428, 0.721], ["N", 0.4837, 0.9869, 0.6176], ["O", 0.6565, 0.0551, 0.8869], ["O", 0.2438, 0.7128, 0.8706], ["Si", 0.9782, 0.2585, 0.8257], ["Si", 0.0272, 0.4494, 0.7359], ["Si", 0.4188, 0.2558, 0.8875], ["N", 0.0687, 0.7554, 0.9581], ["O", 0.4638, 0.0075, 0.782], ["Si", 0.3997, 0.8345, 0.6355], ["O", 0.3512, 0.6182, 0.8344], ["Si", 0.7871, 0.3194, 0.9485], ["O", 0.2964, 0.6895, 0.6161], ["O", 0.8879, 0.3696, 0.7157], ["O", 0.9935, 0.6147, 0.8468], ["Si", 0.6485, 0.8001, 0.6486], ["O", 0.0964, 0.8064, 0.6121], ["N", 0.4708, 0.8188, 0.9181], ["O", 0.9388, 0.9426, 0.7066], ["O", 0.6563, 0.3138, 0.9634], ["O", 0.6371, 0.3515, 0.8191], ["N", 0.5333, 0.2033, 0.6596], ["Si", 0.4046, 0.4024, 0.7209], ["O", 0.9417, 0.2141, 0.8569], ["Si", 0.0443, 0.6254, 0.9343], ["O", 0.2882, 0.4298, 0.9341], ["Si", 0.5911, 0.8878, 0.8951], ["O", 0.4017, 0.2634, 0.7074], ["Si", 0.982, 0.5599, 0.8147], ["O", 0.9165, 0.1739, 0.6111], ["O", 0.7094, 0.8667, 0.678], ["Si", 0.0947, 0.7084, 0.8719], ["O", 0.3192, 0.2361, 0.9622], ["O", 0.8408, 0.22, 0.9623], ["O", 0.7281, 0.468, 0.6438], ["O", 0.825, 0.1111, 0.7031], ["O", 0.6414, 0.8514, 0.9638], ["Si", 0.4724, 0.2877, 0.8275], ["Si", 0.9633, 0.8151, 0.6904], ["O", 0.0127, 0.978, 0.9629], ["Si", 0.8857, 0.2713, 0.6912], ["O", 0.4966, 0.1666, 0.8934], ["Si", 0.714, 0.564, 0.7152], ["O", 0.3706, 0.6721, 0.965], ["O", 0.1413, 0.3689, 0.8203], ["O", 0.4938, 0.7744, 0.6484], ["O", 0.8896, 0.3675, 0.8198], ["O", 0.6697, 0.4081, 0.7014], ["O", 0.7082, 0.2733, 0.6129], ["O", 0.0851, 0.8346, 0.7627], ["N", 0.0409, 0.8834, 0.6614], ["O", 0.7914, 0.7336, 0.8689], ["Si", 0.1763, 0.5242, 0.6292], ["O", 0.7374, 0.9077, 0.6219], ["Si", 0.4985, 0.8362, 0.9509], ["Si", 0.5233, 0.3141, 0.6841], ["O", 0.5128, 0.443, 0.6134], ["O", 0.3911, 0.3352, 0.8063], ["O", 0.3622, 0.3638, 0.7532], ["N", 0.8097, 0.6255, 0.7451]]}, "structure_after_r2scan": {"lattice_angstrom": [[9.567, 5.524, 0.0], [-9.567, 5.524, 0.0], [0.0, 0.0, 48.459]], "sites_fractional": [["Ga", 0.0037, 0.5012, 0.5811], ["Ga", 0.1665, 0.8311, 0.5781], ["Ga", 0.0054, 0.0034, 0.5753], ["Ga", 0.1683, 0.3404, 0.5809], ["Ga", 0.3338, 0.6683, 0.5773], ["Ga", 0.3271, 0.1529, 0.5853], ["Ga", 0.5002, 0.4897, 0.5787], ["Ga", 0.6748, 0.8401, 0.5778], ["Ga", 0.5034, 0.0033, 0.5799], ["Ga", 0.6668, 0.3252, 0.5802], ["Ga", 0.8403, 0.6697, 0.5741], ["Ga", 0.8393, 0.1737, 0.5783], ["N", 0.1666, 0.6656, 0.5649], ["N", 0.3332, 0.9975, 0.5658], ["N", 0.1741, 0.1741, 0.5676], ["N", 0.3412, 0.5041, 0.5657], ["N", 0.5052, 0.8338, 0.5668], ["N", 0.4967, 0.3188, 0.5666], ["N", 0.6694, 0.6681, 0.5674], ["N", 0.8364, 0.0012, 0.5646], ["N", 0.6699, 0.1626, 0.5645], ["N", 0.8347, 0.4992, 0.5673], ["N", 0.0009, 0.8357, 0.5632], ["N", 0.0046, 0.3396, 0.565], ["Ga", 0.1658, 0.6662, 0.5253], ["Ga", 0.3336, 0.001, 0.5261], ["Ga", 0.1708, 0.1702, 0.5265], ["Ga", 0.3339, 0.5001, 0.5256], ["Ga", 0.5003, 0.8342, 0.5257], ["Ga", 0.4986, 0.3287, 0.5265], ["Ga", 0.6657, 0.6666, 0.5253], ["Ga", 0.8336, 0.0009, 0.5247], ["Ga", 0.6668, 0.1656, 0.5252], ["Ga", 0.8337, 0.4977, 0.5257], ["Ga", 0.0012, 0.8343, 0.5237], ["Ga", 0.0013, 0.3346, 0.5256], ["N", 0.0, 0.5, 0.5122], ["N", 0.1667, 0.8333, 0.5122], ["N", 0.0, 0.0, 0.5122], ["N", 0.1667, 0.3333, 0.5122], ["N", 0.3333, 0.6667, 0.5122], ["N", 0.3333, 0.1667, 0.5122], ["N", 0.5, 0.5, 0.5122], ["N", 0.6667, 0.8333, 0.5122], ["N", 0.5, 0.0, 0.5122], ["N", 0.6667, 0.3333, 0.5122], ["N", 0.8333, 0.6667, 0.5122], ["N", 0.8333, 0.1667, 0.5122], ["Ga", 0.0, 0.5, 0.4718], ["Ga", 0.1667, 0.8333, 0.4718], ["Ga", 0.0, 0.0, 0.4718], ["Ga", 0.1667, 0.3333, 0.4718], ["Ga", 0.3333, 0.6667, 0.4718], ["Ga", 0.3333, 0.1667, 0.4718], ["Ga", 0.5, 0.5, 0.4718], ["Ga", 0.6667, 0.8333, 0.4718], ["Ga", 0.5, 0.0, 0.4718], ["Ga", 0.6667, 0.3333, 0.4718], ["Ga", 0.8333, 0.6667, 0.4718], ["Ga", 0.8333, 0.1667, 0.4718], ["N", 0.1667, 0.6667, 0.4586], ["N", 0.3333, 1.0, 0.4586], ["N", 0.1667, 0.1667, 0.4586], ["N", 0.3333, 0.5, 0.4586], ["N", 0.5, 0.8333, 0.4586], ["N", 0.5, 0.3333, 0.4586], ["N", 0.6667, 0.6667, 0.4586], ["N", 0.8333, 1.0, 0.4586], ["N", 0.6667, 0.1667, 0.4586], ["N", 0.8333, 0.5, 0.4586], ["N", 0.0, 0.8333, 0.4586], ["N", 1.0, 0.3333, 0.4586], ["Ga", 0.1667, 0.6667, 0.4182], ["Ga", 0.3333, 1.0, 0.4182], ["Ga", 0.1667, 0.1667, 0.4182], ["Ga", 0.3333, 0.5, 0.4182], ["Ga", 0.5, 0.8333, 0.4182], ["Ga", 0.5, 0.3333, 0.4182], ["Ga", 0.6667, 0.6667, 0.4182], ["Ga", 0.8333, 1.0, 0.4182], ["Ga", 0.6667, 0.1667, 0.4182], ["Ga", 0.8333, 0.5, 0.4182], ["Ga", 0.0, 0.8333, 0.4182], ["Ga", 1.0, 0.3333, 0.4182], ["N", 0.0, 0.5, 0.405], ["N", 0.1667, 0.8333, 0.405], ["N", 0.0, 0.0, 0.405], ["N", 0.1667, 0.3333, 0.405], ["N", 0.3333, 0.6667, 0.405], ["N", 0.3333, 0.1667, 0.405], ["N", 0.5, 0.5, 0.405], ["N", 0.6667, 0.8333, 0.405], ["N", 0.5, 0.0, 0.405], ["N", 0.6667, 0.3333, 0.405], ["N", 0.8333, 0.6667, 0.405], ["N", 0.8333, 0.1667, 0.405], ["Ga", 0.0, 0.5, 0.3646], ["Ga", 0.1667, 0.8333, 0.3646], ["Ga", 0.0, 0.0, 0.3646], ["Ga", 0.1667, 0.3333, 0.3646], ["Ga", 0.3333, 0.6667, 0.3646], ["Ga", 0.3333, 0.1667, 0.3646], ["Ga", 0.5, 0.5, 0.3646], ["Ga", 0.6667, 0.8333, 0.3646], ["Ga", 0.5, 0.0, 0.3646], ["Ga", 0.6667, 0.3333, 0.3646], ["Ga", 0.8333, 0.6667, 0.3646], ["Ga", 0.8333, 0.1667, 0.3646], ["N", 0.1667, 0.6667, 0.3514], ["N", 0.3333, 1.0, 0.3514], ["N", 0.1667, 0.1667, 0.3514], ["N", 0.3333, 0.5, 0.3514], ["N", 0.5, 0.8333, 0.3514], ["N", 0.5, 0.3333, 0.3514], ["N", 0.6667, 0.6667, 0.3514], ["N", 0.8333, 1.0, 0.3514], ["N", 0.6667, 0.1667, 0.3514], ["N", 0.8333, 0.5, 0.3514], ["N", 0.0, 0.8333, 0.3514], ["N", 1.0, 0.3333, 0.3514], ["H", 0.3333, 1.0, 0.3304], ["H", 0.1667, 0.1667, 0.3304], ["H", 0.3333, 0.5, 0.3304], ["H", 0.5, 0.8333, 0.3304], ["H", 0.6667, 0.6667, 0.3304], ["H", 0.6667, 0.1667, 0.3304], ["H", 0.8333, 0.5, 0.3304], ["H", 0.0, 0.8333, 0.3304], ["H", 1.0, 0.3333, 0.3304], ["Ga", 0.0068, 0.4933, 0.9985], ["Ga", 0.156, 0.8251, 0.9952], ["Ga", 0.999, 0.001, 0.0], ["Ga", 0.1617, 0.341, 0.0025], ["Ga", 0.3379, 0.6685, 0.0039], ["Ga", 0.329, 0.1769, 0.9971], ["Ga", 0.5029, 0.5012, 0.9996], ["Ga", 0.6648, 0.8378, 0.0], ["Ga", 0.4909, 0.9965, 0.0004], ["Ga", 0.6597, 0.3294, 0.0009], ["Ga", 0.8364, 0.6668, 0.0045], ["Ga", 0.8263, 0.1675, 0.9992], ["N", 0.1654, 0.6668, 0.0119], ["N", 0.3205, 0.0011, 0.0102], ["N", 0.1623, 0.1716, 0.0127], ["N", 0.3372, 0.5002, 0.0146], ["N", 0.4995, 0.835, 0.0157], ["N", 0.498, 0.3337, 0.0137], ["N", 0.6694, 0.6699, 0.0126], ["N", 0.8335, 0.0039, 0.0123], ["N", 0.6591, 0.1622, 0.0136], ["N", 0.8367, 0.4982, 0.0119], ["N", 0.0003, 0.8344, 0.0137], ["N", 0.9894, 0.3276, 0.0154], ["Ga", 0.1657, 0.6673, 0.0529], ["Ga", 0.3306, 0.0003, 0.0517], ["Ga", 0.1667, 0.1674, 0.0531], ["Ga", 0.3343, 0.4996, 0.0542], ["Ga", 0.5006, 0.8344, 0.0546], ["Ga", 0.499, 0.3327, 0.0534], ["Ga", 0.6659, 0.6672, 0.0536], ["Ga", 0.8337, 0.0014, 0.0529], ["Ga", 0.6658, 0.1653, 0.0534], ["Ga", 0.834, 0.4985, 0.0534], ["Ga", 0.0017, 0.8347, 0.0538], ["Ga", 0.998, 0.3323, 0.0544], ["N", 0.0, 0.5, 0.0668], ["N", 0.1667, 0.8333, 0.0668], ["N", 0.0, 0.0, 0.0668], ["N", 0.1667, 0.3333, 0.0668], ["N", 0.3333, 0.6667, 0.0668], ["N", 0.3333, 0.1667, 0.0668], ["N", 0.5, 0.5, 0.0668], ["N", 0.6667, 0.8333, 0.0668], ["N", 0.5, 0.0, 0.0668], ["N", 0.6667, 0.3333, 0.0668], ["N", 0.8333, 0.6667, 0.0668], ["N", 0.8333, 0.1667, 0.0668], ["Ga", 0.0, 0.5, 0.1072], ["Ga", 0.1667, 0.8333, 0.1072], ["Ga", 0.0, 0.0, 0.1072], ["Ga", 0.1667, 0.3333, 0.1072], ["Ga", 0.3333, 0.6667, 0.1072], ["Ga", 0.3333, 0.1667, 0.1072], ["Ga", 0.5, 0.5, 0.1072], ["Ga", 0.6667, 0.8333, 0.1072], ["Ga", 0.5, 0.0, 0.1072], ["Ga", 0.6667, 0.3333, 0.1072], ["Ga", 0.8333, 0.6667, 0.1072], ["Ga", 0.8333, 0.1667, 0.1072], ["N", 0.1667, 0.6667, 0.1204], ["N", 0.3333, 1.0, 0.1204], ["N", 0.1667, 0.1667, 0.1204], ["N", 0.3333, 0.5, 0.1204], ["N", 0.5, 0.8333, 0.1204], ["N", 0.5, 0.3333, 0.1204], ["N", 0.6667, 0.6667, 0.1204], ["N", 0.8333, 1.0, 0.1204], ["N", 0.6667, 0.1667, 0.1204], ["N", 0.8333, 0.5, 0.1204], ["N", 0.0, 0.8333, 0.1204], ["N", 1.0, 0.3333, 0.1204], ["Ga", 0.1667, 0.6667, 0.1608], ["Ga", 0.3333, 1.0, 0.1608], ["Ga", 0.1667, 0.1667, 0.1608], ["Ga", 0.3333, 0.5, 0.1608], ["Ga", 0.5, 0.8333, 0.1608], ["Ga", 0.5, 0.3333, 0.1608], ["Ga", 0.6667, 0.6667, 0.1608], ["Ga", 0.8333, 1.0, 0.1608], ["Ga", 0.6667, 0.1667, 0.1608], ["Ga", 0.8333, 0.5, 0.1608], ["Ga", 0.0, 0.8333, 0.1608], ["Ga", 1.0, 0.3333, 0.1608], ["N", 0.0, 0.5, 0.174], ["N", 0.1667, 0.8333, 0.174], ["N", 0.0, 0.0, 0.174], ["N", 0.1667, 0.3333, 0.174], ["N", 0.3333, 0.6667, 0.174], ["N", 0.3333, 0.1667, 0.174], ["N", 0.5, 0.5, 0.174], ["N", 0.6667, 0.8333, 0.174], ["N", 0.5, 0.0, 0.174], ["N", 0.6667, 0.3333, 0.174], ["N", 0.8333, 0.6667, 0.174], ["N", 0.8333, 0.1667, 0.174], ["Ga", 0.0, 0.5, 0.2144], ["Ga", 0.1667, 0.8333, 0.2144], ["Ga", 0.0, 0.0, 0.2144], ["Ga", 0.1667, 0.3333, 0.2144], ["Ga", 0.3333, 0.6667, 0.2144], ["Ga", 0.3333, 0.1667, 0.2144], ["Ga", 0.5, 0.5, 0.2144], ["Ga", 0.6667, 0.8333, 0.2144], ["Ga", 0.5, 0.0, 0.2144], ["Ga", 0.6667, 0.3333, 0.2144], ["Ga", 0.8333, 0.6667, 0.2144], ["Ga", 0.8333, 0.1667, 0.2144], ["N", 0.1667, 0.6667, 0.2276], ["N", 0.3333, 1.0, 0.2276], ["N", 0.1667, 0.1667, 0.2276], ["N", 0.3333, 0.5, 0.2276], ["N", 0.5, 0.8333, 0.2276], ["N", 0.5, 0.3333, 0.2276], ["N", 0.6667, 0.6667, 0.2276], ["N", 0.8333, 1.0, 0.2276], ["N", 0.6667, 0.1667, 0.2276], ["N", 0.8333, 0.5, 0.2276], ["N", 0.0, 0.8333, 0.2276], ["N", 1.0, 0.3333, 0.2276], ["H", 0.3333, 1.0, 0.2486], ["H", 0.1667, 0.1667, 0.2486], ["H", 0.3333, 0.5, 0.2486], ["H", 0.5, 0.8333, 0.2486], ["H", 0.6667, 0.6667, 0.2486], ["H", 0.6667, 0.1667, 0.2486], ["H", 0.8333, 0.5, 0.2486], ["H", 0.0, 0.8333, 0.2486], ["H", 1.0, 0.3333, 0.2486], ["O", 0.3419, 0.9045, 0.6581], ["O", 0.8168, 0.8019, 0.7884], ["O", 0.0245, 0.5824, 0.7507], ["O", 0.9353, 0.0751, 0.6597], ["O", 0.9214, 0.1343, 0.8056], ["Si", 0.7049, 0.3089, 0.6456], ["O", 0.1644, 0.5505, 0.715], ["O", 0.224, 0.5556, 0.6616], ["O", 0.0454, 0.7664, 0.712], ["O", 0.868, 0.5903, 0.7989], ["O", 0.7328, 0.3079, 0.8649], ["Ba", 0.9583, 0.1908, 0.9057], ["N", 0.2848, 0.0791, 0.624], ["O", 0.0157, 0.6525, 0.9029], ["Si", 0.7755, 0.6463, 0.7801], ["O", 0.0515, 0.3413, 0.753], ["Si", 0.1911, 0.4686, 0.6906], ["Si", 0.2365, 0.5354, 0.8114], ["Si", 0.659, 0.2089, 0.891], ["O", 0.1379, 0.4454, 0.9732], ["Si", 0.6092, 0.507, 0.6417], ["O", 0.0501, 0.3241, 0.6835], ["O", 0.2552, 0.1518, 0.8828], ["O", 0.5172, 0.5046, 0.9623], ["O", 0.883, 0.7929, 0.9245], ["O", 0.309, 0.4374, 0.7017], ["O", 0.5026, 0.43, 0.6666], ["O", 0.0323, 0.5043, 0.6184], ["Si", 0.9932, 0.7101, 0.7437], ["Si", 0.4335, 0.459, 0.7825], ["O", 0.5302, 0.8252, 0.8651], ["O", 0.0081, 0.9929, 0.6144], ["Si", 0.8583, 0.002, 0.6886], ["Si", 0.2477, 0.5377, 0.9488], ["O", 0.9885, 0.9847, 0.8866], ["O", 0.1567, 0.9654, 0.9213], ["Si", 0.1395, 0.9925, 0.8892], ["O", 0.602, 0.5494, 0.7827], ["O", 0.2142, 0.4157, 0.6157], ["Ba", 0.2951, 0.7933, 0.7628], ["O", 0.459, 0.9468, 0.9648], ["O", 0.7438, 0.9047, 0.9009], ["O", 0.6405, 0.1197, 0.8253], ["Si", 0.0272, 0.877, 0.9425], ["Si", 0.3996, 0.3802, 0.9438], ["O", 0.4507, 0.3606, 0.9138], ["O", 0.4044, 0.1259, 0.8278], ["O", 0.1345, 0.8732, 0.8695], ["O", 0.4703, 0.3483, 0.8589], ["Si", 0.3749, 0.7618, 0.8513], ["Si", 0.8391, 0.8325, 0.8947], ["Si", 0.9037, 0.0453, 0.628], ["Si", 0.4729, 0.035, 0.8148], ["Si", 0.7244, 0.2859, 0.832], ["O", 0.7661, 0.2975, 0.9161], ["Si", 0.4138, 0.0608, 0.6408], ["O", 0.6714, 0.6735, 0.6413], ["O", 0.1685, 0.5939, 0.9301], ["O", 0.8099, 0.2822, 0.6643], ["Ba", 0.0212, 0.0854, 0.7632], ["O", 0.3494, 0.5439, 0.7873], ["N", 0.1386, 0.6055, 0.8034], ["Ba", 0.7644, 0.8906, 0.8312], ["O", 0.3927, 0.8841, 0.8305], ["O", 0.804, 0.6803, 0.6915], ["O", 0.9249, 0.4882, 0.952], ["Si", 0.1152, 0.9353, 0.6322], ["O", 0.5618, 0.5472, 0.7209], ["N", 0.4868, 0.9883, 0.6179], ["O", 0.6612, 0.0658, 0.8905], ["O", 0.2415, 0.7142, 0.8716], ["Si", 0.9778, 0.2631, 0.8261], ["Si", 0.0308, 0.4524, 0.7367], ["Si", 0.4203, 0.262, 0.8874], ["N", 0.0665, 0.7601, 0.9585], ["O", 0.4621, 0.0161, 0.7828], ["Si", 0.4032, 0.8359, 0.6359], ["O", 0.3523, 0.6243, 0.8355], ["Si", 0.789, 0.326, 0.9488], ["O", 0.2982, 0.692, 0.6163], ["O", 0.8923, 0.375, 0.716], ["O", 0.99, 0.6145, 0.8478], ["Si", 0.6527, 0.8025, 0.6491], ["O", 0.097, 0.8073, 0.6125], ["N", 0.471, 0.8149, 0.9181], ["O", 0.9401, 0.9443, 0.707], ["O", 0.6572, 0.3198, 0.9635], ["O", 0.6375, 0.3551, 0.8192], ["N", 0.5357, 0.2053, 0.6601], ["Si", 0.4079, 0.4076, 0.7214], ["O", 0.938, 0.218, 0.8573], ["Si", 0.0449, 0.6306, 0.935], ["O", 0.2869, 0.4322, 0.9342], ["Si", 0.592, 0.8949, 0.8955], ["O", 0.4047, 0.268, 0.7081], ["Si", 0.9826, 0.5642, 0.8152], ["O", 0.9178, 0.1745, 0.6115], ["O", 0.7105, 0.8716, 0.6784], ["Si", 0.0922, 0.7093, 0.8724], ["O", 0.319, 0.2395, 0.9623], ["O", 0.8382, 0.2225, 0.9623], ["O", 0.7347, 0.4707, 0.6447], ["O", 0.8283, 0.1148, 0.7036], ["O", 0.6443, 0.8578, 0.9639], ["Si", 0.4738, 0.2945, 0.8278], ["Si", 0.9656, 0.817, 0.6909], ["O", 0.0133, 0.9833, 0.9632], ["Si", 0.8897, 0.2753, 0.6919], ["O", 0.5009, 0.1764, 0.8939], ["Si", 0.7174, 0.5667, 0.7157], ["O", 0.3728, 0.6745, 0.9653], ["O", 0.1417, 0.3742, 0.8214], ["O", 0.4967, 0.7734, 0.6479], ["O", 0.8889, 0.3693, 0.8199], ["O", 0.6726, 0.4106, 0.7018], ["O", 0.7082, 0.2748, 0.6134], ["O", 0.0847, 0.8387, 0.7632], ["N", 0.0416, 0.8851, 0.6618], ["O", 0.7897, 0.7355, 0.8692], ["Si", 0.1786, 0.5263, 0.6296], ["O", 0.7404, 0.9092, 0.6223], ["Si", 0.5, 0.8384, 0.9507], ["Si", 0.526, 0.3173, 0.6847], ["O", 0.5273, 0.4506, 0.6133], ["O", 0.3932, 0.3421, 0.8066], ["O", 0.3663, 0.3732, 0.7536], ["N", 0.8122, 0.6286, 0.7456]]}, "definitions": "The barrier for holes is the channel's valence edge less the insulator's, and that for electrons is the insulator's conduction edge less the channel's. By our own rule, the glass's valence edge passes over one filled level for every 20 anions, which in oxides usually puts it 0.2 to 0.7 eV under the highest, and with nitrogen can put it further. Its conduction edge passes over up to as many empty levels that are spread over fewer than ten atoms.", "run_times": ["r²SCAN and HSE06 on the channel's crystal (4 atoms): 11 s on 16 vCPUs (Intel Xeon).", "melt, quench and vibrations of the glass with PET-MAD, 6 runs (115 atoms): 1,349 to 2,740 s each on 4 vCPUs (AMD EPYC, Intel Xeon).", "r²SCAN relaxation of the glass in the DFT code, 6 runs (115 atoms): 161 to 673 s each on 16 vCPUs (Intel Xeon).", "levels of the glass in the DFT code, once with HSE06 and twice with dielectric-dependent PBE0, 6 runs (115 atoms): 286 to 429 s each on 16 vCPUs (Intel Xeon).", "melt and quench of the insulator on the channel with PET-MAD, 10 runs (295 atoms): 573 to 3,715 s each on 16 vCPUs (AMD EPYC, Intel Xeon).", "r²SCAN relaxation of the stack in the DFT code, 10 runs (385 atoms): 445 to 1,154 s each on 16 vCPUs (Intel Xeon)."]}